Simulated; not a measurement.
{"material": "amorphous As₄₀Ge₂₀Te₄₀", "family": "selector and phase-change alloys", "design": {"base": "Ge", "second": "Te", "second_percent": 40, "third": "As", "third_percent": 40, "fourth": null, "fourth_percent": 0}, "nominal_atomic_percent": {"As": 40.0, "Ge": 20.0, "Te": 40.0}, "method": "One cell of this glass, which learned potentials quenched from the melt and DFT then relaxed. One cell's values scatter about the glass's. The melts were cooled under a load, which was chosen to bring six trial glasses near their measured densities. So fast a quench leaves more disorder than a real glass has, and the composition may really crystallise or unmix. VASP then calculated the cells in r²SCAN+rVV10 at one k-point, without spin. A cell counts as relaxed if no force is over 0.15 eV/Å. A learned potential proposes how the ions follow a strain or a field, and directions in which it slides are pinned. That can leave one cell's modulus a fifth too high. The moduli are Voigt's averages, an upper bound. Neighbours are counted within 0.4 Å of the sum of their covalent radii but not across four-membered rings, and their means are over the atoms. The mean bond length averages each kind of bond's median. The formation energy is from the elements' crystals and molecules, whose runs had their own cutoff and k-meshes, with no correction. The electrons' responses are plain r²SCAN's. The spectrum is of independent electrons on a finer mesh, with the empty bands raised by HSE06's shift. Tauc's line is fitted where α is 100,000 to 400,000 per cm. The index is at 1550 nm, from that spectrum alone. The index leaves out the defects' absorption, below the Tauc gap or under 0.25 eV in r²SCAN. A nearly gapless cell's index can be a fifth from the others'.", "check_against_measurements": {"summary": "Against measurements on chalcogenide films and glasses, this method's mean error, and its root-mean-square error in a change, were: density 3% low and 4% (32 cases, and 1 with no value); Young's modulus 14% low and 20% (32 cases); index 7% high and 11% (18 cases); dielectric constant κ 4% high and 24% (8 cases, and 2 with no value); Tauc gap 22% low and 29% (27 cases). Over amorphous materials of all sorts, they were 1% high and 2% for 50 bond lengths, and 1% high and 13% for 53 coordination numbers. Between like materials the Tauc gap did no better than predicting no change. There were too few cases to judge dielectric constant κ. No formation energy or thermal conductivity was compared.", "properties": {"density": {"bar": "met", "least_change_taken_as_resolved": "10%"}, "Young's modulus": {"bar": "missed, with an error in a change of 20%, against a bar of 13% and 44% for predicting no change", "least_change_taken_as_resolved": "22%"}, "refractive index": {"bar": "missed, with an error in a change of 11%, against a bar of 3.5% and 22% for predicting no change", "least_change_taken_as_resolved": "13%"}, "mean bond length": {"bar": "missed, with an error in a change of 2.7% among films, against a bar of 2% and 22% for predicting no change", "least_change_taken_as_resolved": "4%"}, "mean coordination number": {"bar": "missed, with an error in a change of 13% (15% among films), against a bar of 10% and 69% for predicting no change", "least_change_taken_as_resolved": "17%"}}, "failed": {"Tauc gap, between like materials": "an error in a change of 29%, against a bar of 9% and 24% for predicting no change"}}, "atoms_in_the_cell": {"As": 40, "Ge": 20, "Te": 40}, "density_g_per_cm3": 5.227, "youngs_modulus_gpa": 23.818, "mean_coordination": 2.82, "mean_bond_length_angstrom": 2.586, "formation_energy_ev_per_atom": 0.081, "bulk_modulus_gpa": 18.795, "shear_modulus_gpa": 9.24, "failures": [], "structure_from_the_learned_potential": {"cubic_cell_side_angstrom": 14.371, "positions_angstrom": {"As": [[2.31, 13.387, 8.006], [8.965, 9.098, 0.159], [2.926, 9.504, 10.356], [0.785, 13.604, 2.634], [12.018, 12.374, 7.506], [1.616, 12.993, 11.445], [0.67, 0.772, 13.684], [2.305, 0.385, 1.085], [13.363, 13.893, 8.953], [14.243, 10.665, 2.125], [6.74, 13.066, 5.759], [3.75, 7.077, 7.435], [9.173, 12.771, 5.294], [9.16, 12.913, 9.289], [7.123, 0.591, 7.274], [5.822, 3.767, 7.936], [6.751, 1.225, 10.761], [13.095, 2.663, 11.135], [11.181, 2.252, 9.521], [4.506, 5.049, 6.249], [9.246, 7.535, 3.451], [13.487, 2.497, 0.385], [0.443, 0.47, 7.164], [5.165, 0.284, 12.431], [3.693, 11.837, 10.866], [4.931, 1.657, 6.987], [6.789, 13.606, 9.306], [14.065, 4.294, 9.533], [11.035, 7.071, 9.339], [4.654, 11.093, 13.048], [11.988, 4.138, 8.161], [0.666, 12.085, 9.353], [0.623, 4.294, 1.178], [10.124, 13.948, 7.269], [9.576, 3.688, 10.794], [4.668, 8.823, 12.044], [5.265, 2.348, 4.599], [10.871, 4.055, 4.661], [2.822, 11.369, 0.296], [13.447, 11.979, 0.149]], "Ge": [[7.381, 8.574, 11.28], [10.522, 0.996, 1.16], [0.968, 11.308, 13.114], [6.055, 6.613, 1.137], [8.564, 10.695, 8.379], [4.487, 2.473, 13.362], [6.003, 7.853, 7.869], [6.823, 14.041, 14.112], [7.582, 3.442, 4.489], [10.17, 12.447, 13.537], [2.359, 2.699, 1.995], [8.907, 1.666, 11.992], [2.577, 9.091, 1.148], [2.11, 2.474, 12.689], [4.426, 4.101, 9.917], [2.201, 4.111, 6.447], [1.051, 2.691, 8.223], [9.189, 6.63, 7.014], [11.523, 4.319, 12.18], [6.598, 0.291, 3.909]], "Te": [[3.6, 9.022, 3.53], [3.075, 12.857, 4.041], [9.36, 10.237, 5.957], [12.339, 6.751, 11.638], [8.078, 1.984, 0.076], [9.93, 9.367, 10.209], [2.83, 6.121, 9.687], [1.045, 4.812, 12.983], [1.942, 2.292, 4.562], [8.354, 5.136, 2.591], [9.056, 1.336, 3.733], [7.782, 12.025, 12.678], [10.051, 12.725, 1.696], [12.722, 2.783, 6.015], [8.385, 6.942, 13.147], [7.24, 6.42, 9.628], [12.471, 8.84, 7.989], [11.143, 0.293, 12.476], [0.632, 7.995, 7.544], [5.802, 13.125, 1.946], [5.961, 10.362, 8.511], [5.697, 4.411, 12.152], [6.961, 9.076, 1.902], [6.958, 7.187, 5.568], [11.005, 4.294, 0.317], [2.819, 1.925, 10.139], [3.947, 6.321, 2.976], [2.165, 11.483, 6.214], [3.752, 7.312, 13.992], [10.951, 8.002, 1.533], [11.317, 6.65, 5.078], [0.788, 9.06, 11.781], [12.254, 10.391, 3.869], [0.129, 8.192, 1.268], [12.884, 12.887, 5.061], [4.874, 3.209, 1.474], [0.601, 5.998, 5.587], [9.054, 3.896, 6.672], [11.888, 10.604, 12.911], [13.098, 1.223, 2.636]]}}, "structure_relaxed_by_dft": {"cubic_cell_side_angstrom": 14.478, "positions_angstrom": {"As": [[2.236, 13.467, 8.015], [8.988, 8.929, 14.363], [2.722, 9.579, 10.461], [1.15, 13.869, 2.88], [12.131, 12.487, 7.562], [1.589, 13.178, 11.544], [0.682, 0.732, 13.947], [2.484, 0.361, 1.07], [13.408, 14.073, 9.02], [0.065, 10.97, 2.305], [6.81, 13.158, 5.853], [3.68, 7.103, 7.511], [9.257, 12.849, 5.399], [9.197, 12.926, 9.393], [7.201, 0.605, 7.366], [5.788, 3.807, 7.93], [6.815, 1.216, 10.86], [13.202, 2.604, 11.193], [11.307, 2.296, 9.556], [4.371, 5.065, 6.332], [9.181, 7.596, 3.297], [13.703, 2.504, 0.476], [0.361, 0.518, 7.208], [5.236, 0.262, 12.519], [3.578, 11.936, 10.868], [4.978, 1.613, 7.04], [6.844, 13.706, 9.387], [14.202, 4.302, 9.64], [11.004, 7.092, 9.5], [4.672, 11.267, 12.998], [12.125, 4.254, 8.265], [0.582, 12.254, 9.463], [0.748, 4.255, 1.243], [10.187, 14.007, 7.403], [9.666, 3.677, 10.835], [4.64, 8.976, 12.004], [5.379, 2.306, 4.663], [10.917, 4.113, 4.713], [2.927, 11.561, 0.241], [13.589, 12.222, 0.325]], "Ge": [[7.468, 8.505, 11.307], [10.678, 1.251, 1.165], [0.953, 11.538, 13.277], [6.009, 6.563, 1.036], [8.639, 10.694, 8.456], [4.474, 2.423, 13.449], [5.997, 7.866, 7.859], [6.901, 14.211, 14.246], [7.652, 3.397, 4.547], [10.239, 12.626, 13.843], [2.498, 2.645, 2.038], [8.983, 1.67, 12.08], [2.646, 9.281, 1.143], [2.079, 2.408, 12.758], [4.457, 4.085, 9.978], [2.095, 4.05, 6.291], [0.999, 2.739, 8.199], [9.241, 6.717, 7.0], [11.604, 4.261, 12.28], [6.673, 0.26, 3.957]], "Te": [[3.752, 9.171, 3.513], [3.321, 12.729, 4.151], [9.499, 10.328, 6.019], [12.517, 6.649, 11.608], [8.102, 2.098, 0.017], [10.077, 9.457, 10.349], [3.089, 6.271, 9.905], [1.171, 4.809, 13.184], [1.916, 2.011, 4.556], [8.295, 5.095, 2.607], [9.104, 1.34, 3.688], [7.898, 12.119, 12.924], [10.112, 13.04, 1.863], [12.807, 2.902, 6.11], [8.45, 6.72, 13.057], [7.303, 6.439, 9.587], [12.533, 8.763, 8.115], [11.2, 0.304, 12.593], [0.489, 7.706, 7.509], [5.857, 13.237, 1.983], [6.026, 10.372, 8.627], [5.701, 4.384, 12.234], [7.074, 9.021, 1.719], [7.005, 7.303, 5.556], [10.957, 4.367, 0.281], [2.81, 1.981, 10.142], [4.022, 6.451, 2.911], [2.096, 11.493, 6.29], [3.76, 7.524, 13.986], [10.937, 8.076, 1.444], [11.309, 6.705, 4.996], [0.683, 9.251, 12.039], [12.523, 10.6, 3.972], [0.162, 8.467, 1.394], [12.866, 13.142, 5.111], [5.006, 3.228, 1.425], [0.734, 6.048, 5.262], [9.075, 3.942, 6.728], [11.925, 10.674, 13.465], [13.07, 1.264, 2.665]]}}, "run_times": ["melt and quench on a learned NEP in LAMMPS, and an anneal on PET-MAD-S 1.6, 6 runs (100 atoms): 776 to 1,273 s each on 4 vCPUs (AMD EPYC, Intel Xeon).", "r²SCAN+rVV10 relaxation in VASP, 6 runs (100 atoms): 326 to 850 s each on 16 vCPUs (AMD EPYC, Intel Xeon).", "r²SCAN response to a field in VASP, 4 runs (100 atoms): 1,393 to 4,771 s each on 16 vCPUs (AMD EPYC, Intel Xeon).", "r²SCAN+rVV10 force constants in VASP, 4 runs (100 atoms): 413 to 790 s each on 16 vCPUs (AMD EPYC).", "r²SCAN+rVV10 elastic constants in VASP, 6 runs (100 atoms): 723 to 913 s each on 16 vCPUs (AMD EPYC, Intel Xeon).", "HSE06 levels in VASP, 4 runs (100 atoms): 193 to 271 s each on 16 vCPUs (AMD EPYC).", "r²SCAN optical spectrum in VASP, 4 runs (100 atoms): 346 to 412 s each on 16 vCPUs (AMD EPYC, Intel Xeon)."]}